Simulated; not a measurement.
{"film": "hydrogenated amorphous silicon nitride (SiN:H) with 20% H", "guest": "Ba", "method": "Plane-wave PAW DFT in our DFT code, at Γ, in fixed periodic cells with one added atom of the guest. Many starts were proposed by a learned potential, and r²SCAN found every structure here, with a cutoff of 330 eV, coarse grids and a held total spin. Energies are single points at those structures, with a free spin and the program's search for lower electronic states, in r²SCAN, r²SCAN+rVV10 and PBEsol at 570 eV, and in HSE06 and DD-PBE0 at 510 eV. (The cutoffs are smooth, and the program's warnings quote their upper ends, 10% higher.) Another method may prefer another site, spin or path than r²SCAN's. DD-PBE0 is PBE0 with 1/ε∞ of exact exchange, here 0.28. A full shell with a wide gap was tested for a magnetic state only in r²SCAN. There is no spin–orbit coupling, and no thermal or zero-point term. A cell's highest filled and lowest empty Kohn–Sham levels are given where they lie at the guest, shifted for its images, which can put them outside the gap.", "cells": "The film is modelled by 5 periodic cells, with no surface, which were chosen from 12 for a low energy and a wide gap. Each was built from chosen groups, with no dangling bond, by Wooten, Winer and Weaire's bond switching on our own rough springs, at a chosen 2.5 g/cm³, so its chemistry is assumed, and a deposited film has more defects. The learned potential PET-MAD-S 1.6 then relaxed each, with or without a brief anneal, and kept whichever of 40 or more local disturbances lowered it, and r²SCAN+rVV10 relaxed it to zero stress. This record uses 4 of them. Once relaxed, the fourth has one twofold N.", "check_against_measurements": "We found no measured energy of solution or charge level to check these against. Ten ions' bonds in silica, two silicate glasses and As₂Se₃ were a mean of 3.7% from those in X-ray absorption, and mostly too long, which missed our mark of 3%. The measured ions have compensating charges nearby, which these lack, and six are in a glass of another composition.", "known_errors": "Cells scatter by a median 0.14 eV, and in 10 trials another seed's first search moved the stablest energy by a mean of 0.15 eV (each about 6% of a typical one), and at worst by 0.65 eV. In cells four times as large, 9 energies at charge +1 moved by a mean of 0.02 eV (about 1%), 16 at +2 by 0.10 eV (2%), and 10 at higher charges by 0.25 eV (5%), and at worst by 0.53 eV. About a tenth of charged sites have a potential that is centred away from the guest, and can be further off. VASP's r²SCAN, at the same structures, differed from 21 energies of solution by a mean of 0.04 eV (1.5%). A search twice as hard found a site over 0.1 eV lower for 16 of 81 charges, and ended that much higher for 3. Real films have rarer and deeper sites, and other defects, than a few small cells do, and their density may differ.", "film_alone": {"atoms_in_a_cell": {"Si": 44, "N": 62, "H": 26}, "density_g_per_cm3": 2.55, "r²SCAN_permittivity_at_Γ_as_a_median_of_three_cells": {"static": 6.71, "optical": 3.53}, "gap_at_Γ_eV": {"r²SCAN": 4.3, "r²SCAN+rVV10": 4.19, "PBEsol": 3.71, "HSE06": 5.17, "DD-PBE0": 6.19}, "flaws_summed_over_these_cells": {"N with 4 bonds": 1, "N with 2 bonds": 1}}, "definitions": "An energy of solution is that of moving one atom from its own crystal (bcc Ba, relaxed in each semilocal method on a dense mesh), or from the vacuum, to the lowest site found in a cell. Any electrons go to or from the middle of that method's gap. A real contact sets another Fermi level, and each eV higher adds the charge × 1 eV, so a negative energy needn't mean that the metal dissolves. A charge is the whole cell's, and needn't be the guest's oxidation state. Its images are corrected by Kumagai and Oba's scheme. Charges from 0 to +2 were tried. A learned potential relaxed over 100 starts in a cell, in its voids and its bonds, and at each charge r²SCAN relaxed the lowest few and some others. In cell 1 r²SCAN also started from low sites found there for K. The guest replaces no atom, so a slow reaction with the film could end lower. A charge has values only if r²SCAN leaves no loose electron, hole or spin in the film in at least half of the cells, though the film's own bonds may take up or give a pair of electrons. A level under 0 or over the gap lies in a band. Two of the film's atoms count as bonded up to 0.33 Å over their covalent radii's sum, unless both are Si, Ge, B or P and they share two or more N, O or C neighbours. A bond is listed as broken or made only if their distance also changes by over 0.5 Å, and a metal's contacts with metals, Si or Ge aren't listed.", "stablest_charge_at_mid-gap": {"r²SCAN": "0", "r²SCAN+rVV10": "0", "PBEsol": "0", "HSE06": "0", "DD-PBE0": "0"}, "its_mean_energy_of_solution_eV": {"from_its_crystal": {"r²SCAN": -2.33, "r²SCAN+rVV10": -2.63, "PBEsol": -2.14}, "from_the_free_atom": {"r²SCAN": -4.34, "r²SCAN+rVV10": -4.83, "PBEsol": -4.26, "HSE06": -3.75, "DD-PBE0": -3.8}}, "references'_moments_μB": {"an_atom_of_its_crystal": {"r²SCAN": 0.0, "r²SCAN+rVV10": 0.1, "PBEsol": 0.0}}, "mean_charge_levels_over_the_valence_edge_eV": {"r²SCAN": {"+2/0": 1.75}, "r²SCAN+rVV10": {"+2/0": 1.75}, "PBEsol": {"+2/0": 1.6}, "HSE06": {"+2/0": 2.44}, "DD-PBE0": {"+2/0": 2.99}}, "methods_agree_on": {"the_stablest_charge": true, "the_sign_from_its_crystal": true, "the_sign_from_the_free_atom": true}, "by_charge": {"0": {"mean_from_its_crystal_eV": {"r²SCAN": -2.33, "r²SCAN+rVV10": -2.63, "PBEsol": -2.14}, "mean_from_the_free_atom_eV": {"r²SCAN": -4.34, "r²SCAN+rVV10": -4.83, "PBEsol": -4.26, "HSE06": -3.75, "DD-PBE0": -3.8}, "r²SCAN_lowest_sites": {"cell 1": {"from_its_crystal_eV": -2.04, "film's_bonds_changed": {"broken": {"N–H": 2}, "made": {"H–H": 1}}, "neighbours_Å": "N 2.60, N 2.68, H 2.86, N 2.90, H 2.95, N 3.10, N 3.18, N 3.36", "guest's_Bader_charge_e": 1.56, "cell's_moment_μB": 0, "highest_filled_level": {"over_the_film's_valence_edge_eV": 0.21, "share_on_the_guest": 0.02}, "atoms_within_3.6_Å_of_the_guest_xyz": "N -1.11 -2.25 0.67; N 1.95 1.84 0.10; H -1.76 -1.41 -1.74; N 0.58 1.58 2.36; H -0.88 2.28 -1.64; N -0.67 1.63 -2.40; N -2.43 -0.65 -1.65; N -2.10 -0.23 2.28; H 2.84 0.75 -1.06; N 1.60 -2.41 1.31; Si 2.19 1.56 1.76; Si -2.45 -1.73 1.46; N 2.53 -0.09 2.21; H 2.26 -2.37 -0.96; Si 0.09 -3.31 1.09; N -2.01 2.41 1.58; Si -2.10 0.67 -2.78; N 3.10 0.02 -1.76; Si 1.72 -1.48 2.79"}, "cell 2": {"from_its_crystal_eV": -1.95, "film's_bonds_changed": {"broken": {"N–H": 3}, "made": {"Si–H": 1, "N–H": 2}}, "neighbours_Å": "H 2.52, H 2.54, N 2.59, H 2.81, H 2.86, N 3.13", "guest's_Bader_charge_e": 1.58, "cell's_moment_μB": 0, "atoms_within_3.6_Å_of_the_guest_xyz": "H 2.28 0.59 0.90; H 0.07 0.03 2.54; N -1.43 -1.73 1.30; H -1.59 -0.95 -2.11; H -0.91 2.66 -0.49; N -2.07 -0.05 -2.06; N -0.32 2.90 0.31; N -1.96 1.48 1.94; H 2.54 -1.40 1.47; N 3.00 -1.54 0.58; Si 3.44 0.16 -0.04; Si -1.04 0.68 3.28; H -0.50 2.76 -2.22"}, "cell 3": {"from_its_crystal_eV": -2.49, "film's_bonds_changed": {"broken": {"Si–N": 5}, "made": {"Si–Si": 1, "Si–N": 4}}, "neighbours_Å": "H 2.56, H 2.68, N 2.73, N 2.74, N 2.81, N 2.82, N 2.83, N 2.96, N 3.12, N 3.37", "cell's_moment_μB": 0, "atoms_within_3.6_Å_of_the_guest_xyz": "H 1.13 0.27 -2.28; H 0.58 2.33 -1.19; N -1.51 -0.41 2.23; N -2.69 -0.49 -0.11; N -1.44 -0.28 -2.40; N 0.58 -2.48 -1.21; N 2.15 -1.67 0.79; N 2.81 0.83 -0.41; N 1.94 0.72 2.34; Si 1.03 1.70 -2.47; Si 3.12 -0.92 -0.51; H -1.07 -0.94 2.98; Si -3.16 1.14 -0.21; N -2.28 2.04 -1.40; Si -2.69 -1.38 -1.63; Si 1.28 -3.18 0.14; Si -2.91 -1.16 1.45; Si -1.91 1.17 2.66; Si 2.87 1.66 1.15; N -2.81 1.71 1.34; Si 2.43 -1.02 2.39"}, "cell 4": {"from_its_crystal_eV": -2.82, "film's_bonds_changed": {"broken": {"Si–N": 3}, "made": {"Si–N": 2}}, "neighbours_Å": "H 2.41, N 2.60, H 2.68, N 2.77, H 2.83, N 2.85, N 2.87, N 3.17", "guest's_Bader_charge_e": 1.53, "cell's_moment_μB": 0, "highest_filled_level": {"over_the_film's_valence_edge_eV": 1.39, "share_on_the_guest": 0.01}, "atoms_within_3.6_Å_of_the_guest_xyz": "H 0.64 -0.01 -2.32; N 2.53 0.56 0.24; H 1.79 -1.67 -1.09; N -0.62 -2.50 1.05; H -1.77 1.61 1.51; N 1.12 2.29 -1.27; N 1.58 -0.59 2.32; H -1.38 -2.50 0.37; N -1.29 -0.47 2.85; Si 0.62 1.43 -2.85; Si 2.57 2.06 -0.35; Si 0.34 0.09 3.35; H 0.25 1.54 3.13; Si 2.99 0.34 1.80"}}}, "+1": {"mean_from_its_crystal_eV": {"r²SCAN": -1.29, "r²SCAN+rVV10": -1.67, "PBEsol": -1.26}, "mean_from_the_free_atom_eV": {"r²SCAN": -3.3, "r²SCAN+rVV10": -3.87, "PBEsol": -3.37, "HSE06": -2.9, "DD-PBE0": -2.98}, "r²SCAN_lowest_sites": {"cell 1": {"from_its_crystal_eV": -0.58, "charge_correction_in_that_eV": 0.39, "film's_bonds_changed": {"broken": {"Si–N": 1}}, "neighbours_Å": "N 2.68, N 2.72, H 2.73, N 2.75, N 2.88, N 3.10, N 3.15", "guest's_Bader_charge_e": 1.53, "cell's_moment_μB": 1.0, "guest's_Hirshfeld_moment_μB": 0.13, "highest_filled_level": {"over_the_film's_valence_edge_eV": 0.27, "share_on_the_guest": 0.07}, "lowest_empty_level": {"over_the_film's_valence_edge_eV": 2.53, "share_on_the_guest": 0.12}, "atoms_within_3.6_Å_of_the_guest_xyz": "N -1.56 -0.73 -2.05; N 2.10 -0.83 1.51; H 2.21 1.29 -0.96; N -1.99 1.33 1.37; H 1.68 -0.20 2.19; H -1.46 1.07 2.21; N -0.05 2.86 0.37; Si 1.18 -2.27 1.58; H -2.45 -0.87 -1.58; N 0.17 1.75 -2.55; N -0.09 -1.72 2.63; Si -1.45 0.92 -2.77; Si 0.49 3.11 -1.27; N 2.26 2.09 1.54; H -2.04 -2.58 1.32; Si -1.73 2.97 0.93"}, "cell 2": {"from_its_crystal_eV": -1.15, "charge_correction_in_that_eV": 0.37, "film's_bonds_changed": {"broken": {"Si–N": 1}, "made": {"Si–N": 1}}, "neighbours_Å": "N 2.72, N 2.74, N 2.75, N 2.84, H 2.87, N 3.00, N 3.01, N 3.08, N 3.22, N 3.33", "guest's_Bader_charge_e": 1.55, "cell's_moment_μB": 1.0, "atoms_within_3.6_Å_of_the_guest_xyz": "N -2.58 -0.84 0.16; N 2.18 -1.31 -1.02; N 0.74 2.65 -0.19; N -0.95 -1.69 2.08; H 2.06 0.64 -1.89; N 1.32 1.12 -2.37; N -2.33 1.81 0.57; N 2.30 0.98 1.67; N -2.26 0.65 -1.99; N 1.90 -1.76 1.91; Si 1.58 2.55 1.37; N 0.28 -3.10 -1.16; Si -3.08 0.41 1.27; Si -2.87 -0.91 -1.55; Si 1.28 -2.20 -2.25; H 3.09 1.01 1.00; H 3.00 -0.85 -1.39; Si 2.81 -2.09 0.47; Si -2.45 -2.32 1.12; Si -2.64 2.10 -1.14"}, "cell 3": {"from_its_crystal_eV": -1.1, "charge_correction_in_that_eV": 0.36, "film's_bonds_changed": "none", "neighbours_Å": "H 2.50, H 2.55, N 2.75, N 2.85, N 2.88, N 2.92, H 2.93, N 3.00, N 3.00, N 3.04, N 3.08, Si 3.16", "guest's_Bader_charge_e": 1.43, "cell's_moment_μB": 1.0, "guest's_Hirshfeld_moment_μB": 0.14, "highest_filled_level": {"over_the_film's_valence_edge_eV": 1.33, "share_on_the_guest": 0.08}, "lowest_empty_level": {"over_the_film's_valence_edge_eV": 3.16, "share_on_the_guest": 0.11}, "atoms_within_3.6_Å_of_the_guest_xyz": "H 0.73 1.62 -1.76; H 0.95 -0.73 -2.25; N -0.58 0.91 2.53; N 1.97 -0.50 1.99; N -2.70 0.52 0.84; N -1.52 -1.59 1.91; H 2.29 1.69 0.69; N -2.14 0.83 -1.94; N 2.88 -0.38 -0.77; N -2.46 -1.70 -0.53; Si -2.01 -0.03 2.30; N -1.53 2.66 -0.20; Si 1.06 0.62 -2.82; Si -3.04 -0.14 -0.73; Si 3.02 0.39 0.82; Si -1.04 -2.67 -1.32; Si 0.89 0.17 3.25; H -1.07 -2.10 2.66; N 2.10 -2.89 0.32"}, "cell 4": {"from_its_crystal_eV": -2.33, "charge_correction_in_that_eV": 0.34, "film's_bonds_changed": {"broken": {"Si–N": 3}, "made": {"Si–N": 2}}, "neighbours_Å": "H 2.56, N 2.58, H 2.66, N 2.72, N 2.81, H 2.83, N 2.91, N 3.11", "guest's_Bader_charge_e": 1.55, "cell's_moment_μB": 1.0, "guest's_Hirshfeld_moment_μB": 0.03, "highest_filled_level": {"over_the_film's_valence_edge_eV": 0.01, "share_on_the_guest": 0.01}, "lowest_empty_level": {"over_the_film's_valence_edge_eV": 2.2, "share_on_the_guest": 0.02}, "atoms_within_3.6_Å_of_the_guest_xyz": "H 0.28 0.18 -2.54; N 2.50 0.61 0.19; H 1.78 -1.59 -1.17; N -0.64 -2.45 1.00; N 1.56 -0.54 2.27; H -1.77 1.66 1.45; H -1.41 -2.47 0.32; N 1.12 2.35 -1.31; N -1.30 -0.42 2.79; Si 0.33 0.14 3.31; Si 0.84 1.55 -2.84; Si 2.59 2.12 -0.36; Si 2.98 0.39 1.76; H 0.23 1.60 3.09"}}}, "+2": {"mean_from_its_crystal_eV": {"r²SCAN": -1.53, "r²SCAN+rVV10": -1.94, "PBEsol": -1.63}, "mean_from_the_free_atom_eV": {"r²SCAN": -3.54, "r²SCAN+rVV10": -4.14, "PBEsol": -3.75, "HSE06": -3.45, "DD-PBE0": -3.58}, "r²SCAN_lowest_sites": {"cell 1": {"from_its_crystal_eV": -1.26, "charge_correction_in_that_eV": 1.15, "film's_bonds_changed": "none", "neighbours_Å": "N 2.71, N 2.80, N 2.83, N 2.94, N 3.01, H 3.01, N 3.10, N 3.15, N 3.37", "guest's_Bader_charge_e": 1.6, "cell's_moment_μB": 0, "atoms_within_3.6_Å_of_the_guest_xyz": "N -1.19 -2.33 0.68; N 2.02 1.93 0.17; N 0.52 1.58 2.29; N -0.70 1.64 -2.34; H -0.95 2.32 -1.62; N -2.42 -0.70 -1.63; H 2.75 0.60 -1.07; H -1.85 -1.48 -1.96; N -2.07 -0.23 2.29; N 1.55 -2.38 1.34; H -1.50 -2.79 -0.17; Si 2.18 1.57 1.90; N 2.49 -0.08 2.27; H 2.22 -2.38 -0.91; Si -2.55 -1.70 1.54; H 0.40 1.19 3.21; N 3.04 -0.06 -1.78; Si -2.12 0.67 -2.74; N -2.06 2.41 1.61; Si 0.14 -3.37 1.17"}, "cell 2": {"from_its_crystal_eV": -1.71, "charge_correction_in_that_eV": 1.11, "film's_bonds_changed": "none", "neighbours_Å": "N 2.72, N 2.73, N 2.76, H 2.88, N 2.90, N 3.01, N 3.07, N 3.15, N 3.21, N 3.31", "guest's_Bader_charge_e": 1.55, "cell's_moment_μB": 0, "atoms_within_3.6_Å_of_the_guest_xyz": "N -2.61 -0.75 0.18; N 0.73 2.63 -0.15; N 2.20 -1.33 -0.99; H 2.08 0.65 -1.89; N 1.31 1.12 -2.33; N -1.03 -1.71 2.12; N 2.27 0.97 1.71; N -2.37 1.85 0.61; N -2.35 0.68 -1.98; N 1.85 -1.76 1.95; Si 1.55 2.53 1.43; N 0.30 -3.09 -1.12; H 3.07 1.00 1.05; Si 1.30 -2.20 -2.24; Si -2.91 -0.89 -1.53; Si -3.11 0.47 1.32; H 3.03 -0.86 -1.35; Si -2.46 -2.18 1.13; Si 2.79 -2.10 0.51; Si -2.67 2.12 -1.11"}, "cell 3": {"from_its_crystal_eV": -1.1, "charge_correction_in_that_eV": 1.18, "film's_bonds_changed": "none", "neighbours_Å": "H 2.54, N 2.68, H 2.68, N 2.75, N 2.85, H 2.85, N 2.95, N 3.33", "guest's_Bader_charge_e": 1.59, "cell's_moment_μB": 0, "atoms_within_3.6_Å_of_the_guest_xyz": "H -0.25 -2.46 -0.58; N 1.59 1.99 0.83; H -1.33 -0.30 -2.31; N -2.46 -1.02 0.70; H -1.89 -1.88 0.74; N 2.29 -0.01 -1.69; N -2.15 0.12 -1.86; H 1.42 -1.91 1.57; H 1.49 1.72 1.82; N -1.12 2.34 1.39; H -0.96 2.11 2.38; N 0.76 2.11 -2.46; Si 0.23 3.26 0.70; N 0.11 -0.59 -3.30; Si -3.10 -1.03 -0.93"}, "cell 4": {"from_its_crystal_eV": -2.06, "charge_correction_in_that_eV": 1.15, "film's_bonds_changed": "none", "neighbours_Å": "N 2.64, N 2.85, N 2.91, N 2.96, N 3.01, H 3.06, N 3.08, N 3.14, N 3.19, N 3.33, N 3.44", "guest's_Bader_charge_e": 1.58, "cell's_moment_μB": 0, "atoms_within_3.6_Å_of_the_guest_xyz": "N 1.59 -1.46 -1.52; N 0.17 -2.68 0.95; N 0.34 2.15 -1.94; N -1.32 2.62 0.40; N 2.93 -0.22 0.64; H 2.00 2.20 0.72; N -2.89 0.54 -0.91; N -0.53 1.37 2.77; H -0.01 1.59 -2.72; N 1.43 -0.67 2.76; Si 0.29 -2.00 2.57; H -0.78 -3.06 0.93; N -1.32 -1.23 2.79; Si -2.84 1.73 0.41; Si 2.98 -1.49 -0.52; N -2.92 0.63 1.70; H -3.38 -0.29 -0.57; Si 3.17 1.43 0.20; Si -1.01 3.08 -1.31; H -1.59 0.06 -3.17; Si -1.90 0.37 3.01"}}}}, "doubts": ["Some of these results are doubtful; see the notes after them."], "notes_on_the_results": {"doubts": ["No lower charge than the stablest was tried.", "At charge +1 in cell 2, in r²SCAN, r²SCAN+rVV10 and PBEsol, an electron lies in the film, away from the guest.", "At charge +1 in cell 2, in HSE06 and DD-PBE0, much of the spin lies in the film, away from the guest.", "At charge +2 in cell 4, the guest binds to or undoes a flaw of the cell's own (N with 2 bonds), which may hold some of the charge, and may be rarer in a real film."]}, "run_times": ["the guest's starting places, by geometry alone, 4 runs: 13 to 15 s each on 4 vCPUs (AMD EPYC).", "relaxations with a learned potential, and not DFT, 24 runs (133 atoms): 7 to 61 s each on one shared H100.", "relaxations at each charge, in r²SCAN at the searches' cutoff, in our DFT code, 4 runs (133 atoms): 522 to 931 s each on 8 vCPUs (AMD EPYC).", "relaxations at each charge, in r²SCAN at the searches' cutoff, in our DFT code, 7 runs (133 atoms): 52 to 825 s each on 4 vCPUs (AMD EPYC 9755, Intel Xeon).", "single points in r²SCAN, then r²SCAN+rVV10, then PBEsol, with the search for lower states, in our DFT code, 16 runs (132 to 133 atoms): 40 to 628 s each on 8 vCPUs (AMD EPYC, Intel Xeon).", "single points in HSE06, then DD-PBE0, with the search for lower states, in our DFT code, 4 runs (132 atoms): 13 to 18 s each on one H200.", "relaxations of the film with the guest taken out, in r²SCAN at the searches' cutoff, in our DFT code, 4 runs (132 atoms): 347 to 1,119 s each on 4 vCPUs (Intel Xeon).", "single points in r²SCAN, with the search for lower states, in our DFT code, 4 runs (132 atoms): 69 to 500 s each on 8 vCPUs (AMD EPYC, Intel Xeon).", "single points in HSE06, then DD-PBE0, with the search for lower states, in our DFT code, 9 runs (133 atoms): 82 to 1,160 s each on 16 vCPUs (AMD EPYC, Intel Xeon).", "single points in HSE06, then DD-PBE0, with the search for lower states, in our DFT code, 3 runs (133 atoms): 15 to 32 s each on one H100.", "the free atom in r²SCAN, in our DFT code (1 atoms): 441 s on 8 vCPUs (AMD EPYC).", "the free atom in r²SCAN+rVV10, in our DFT code (1 atoms): 303 s on 8 vCPUs (AMD EPYC).", "the free atom in PBEsol, in our DFT code (1 atoms): 15 s on 8 vCPUs (AMD EPYC).", "the free atom in HSE06, in our DFT code (1 atoms): 33 s on 8 vCPUs (AMD EPYC).", "the free atom in DD-PBE0, in our DFT code (1 atoms): 62 s on 8 vCPUs (AMD EPYC).", "the guest's own crystal, relaxed in r²SCAN, in our DFT code (1 atoms): 53 s on 8 vCPUs (AMD EPYC).", "the guest's own crystal, relaxed in r²SCAN+rVV10, in our DFT code (1 atoms): 241 s on 8 vCPUs (AMD EPYC).", "the guest's own crystal, relaxed in PBEsol, in our DFT code (1 atoms): 17 s on 8 vCPUs (AMD EPYC)."]}